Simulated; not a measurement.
{"formula": "CaAg2MgF6", "space_group": "P2_1/c", "property": "Seebeck coefficient against doping and temperature", "of": {"carriers": "electrons"}, "method": {"name": "Boltzmann equation at a constant relaxation time, on r²SCAN's bands with spin–orbit coupling", "program": "The DFT code and BoltzTraP2 26.3.1", "known_error": "In our only tests with gaps over 1 eV in r²SCAN, on three oxides and TiCoSb, whose gaps reach 2.2 eV, it fell short of all 14 measured coefficients, typically by a third. Our checks add no k-points between the lines that a note describes, so a value can occasionally be off by several times what they show, above all where many bands cross near an edge, as in a supercell."}, "notes": ["Each mass is that of one parabolic band with as many electrons and the same conductivity or Seebeck coefficient.", "The values without an axis are for grains of all orientations side by side. In so low a symmetry the axes are the conductivity's principal ones, which are found anew at each doping and temperature.", "While one sign of carrier conducts, the coefficient depends on how the relaxation time changes with energy, and not on its length. The second set of values has scattering in proportion to the density of states, which in doped crystals missed measurements by more, nearly always falling short, and sometimes had the wrong sign.", "The highest power factor is sought among the dopings of 10¹⁷ to 10²¹ per cm³ that give the coefficient the carriers' own sign, and leave the Fermi level within 0.5 eV of the gap.", "Doping only moves the Fermi level in the static crystal's bands, which is crude at 10²¹ per cm³. Phonon drag and polarons are left out, and whether the crystal can be so doped or so heated isn't calculated.", "The remaining notes are on the crystal's structure and ground state.", "r²SCAN puts Cu's and Ag's filled d levels too high, so such a compound's gap is typically 1 to 2 eV too narrow, and can close."], "values": {"net_doping_per_cm3": [1e+18, 1e+19, 1e+20, 1e+21], "seebeck_coefficient_microvolt_per_K": {"300 K": [-409, -218, -71, null], "600 K": [-499, -303, -128, null], "900 K": [-552, -356, -170, null]}, "seebeck_coefficient_with_scattering_by_density_of_states_microvolt_per_K": {"300 K": [-364, -178, -47, null], "600 K": [-453, -259, -93, null], "900 K": [-505, -309, -130, null]}, "seebeck_coefficient_by_axis_microvolt_per_K": {"best conducting": {"300 K": [null, null, null, null], "600 K": [null, null, null, null], "900 K": [null, null, -170, null]}, "second": {"300 K": [-409, null, -71, null], "600 K": [-499, -303, -128, null], "900 K": [-552, -356, -170, null]}, "third": {"300 K": [-409, -218, null, null], "600 K": [-499, -303, -128, null], "900 K": [-552, -356, -170, null]}}, "conductivity_over_relaxation_time_1e18_per_ohm_m_s": {"300 K": [null, null, 5.2, null], "600 K": [null, null, 5.1, null], "900 K": [0.052, 0.52, 5.1, null]}, "conductivity_over_relaxation_time_by_axis_1e18_per_ohm_m_s": {"best conducting": {"300 K": [null, null, null, null], "600 K": [null, null, null, null], "900 K": [null, null, 5.2, null]}, "second": {"300 K": [0.053, null, 5.2, null], "600 K": [0.052, 0.52, 5.1, null], "900 K": [0.052, 0.51, 5.1, null]}, "third": {"300 K": [0.053, 0.52, null, null], "600 K": [0.052, 0.51, 5.0, null], "900 K": [0.051, 0.51, 5.0, null]}}, "fermi_level_above_the_conduction_band_bottom_eV": {"300 K": [-0.06, 0.01, 0.15, null], "600 K": [-0.17, -0.05, 0.13, null], "900 K": [-0.3, -0.12, 0.1, null]}, "conductivity_mass_in_electron_masses": {"300 K": [null, null, 0.54, null], "600 K": [null, null, 0.55, null], "900 K": [0.55, 0.55, 0.56, null]}, "seebeck_mass_in_electron_masses": {"300 K": [0.52, 0.52, 0.53, null], "600 K": [0.52, 0.52, 0.53, null], "900 K": [0.53, 0.53, 0.53, null]}, "highest_power_factor_over_relaxation_time_1e10_W_per_m_K2_s": {"300 K": null, "600 K": null, "900 K": 15}, "doping_at_that_power_factor_per_cm3": {"300 K": null, "600 K": null, "900 K": 2e+20}, "seebeck_coefficient_at_that_power_factor_microvolt_per_K": {"300 K": null, "600 K": null, "900 K": -134}, "gap_of_these_bands_eV": 2.68}, "structure": {"cell": {"a": 5.703, "b": 5.812, "c": 9.879, "beta": 124.78}, "sites": [["Ag", "4e", 0.2645, 0.0446, 0.7503], ["Ca", "2a", 0, 0, 0], ["Mg", "2d", 0.5, 0, 0.5], ["F", "4e", 0.1645, 0.0345, 0.2668], ["F", "4e", 0.2759, 0.6937, 0.0524], ["F", "4e", 0.3682, 0.2223, 0.0569]], "relaxed_in": "r²SCAN", "starting_structure": "a calculated one from the Alexandria database"}, "ground_state": {"method": "r²SCAN", "program": "dft", "energy_above_hull_meV_per_atom": 37, "magnetic_order": "none"}, "notes_on_the_results": {"notes": ["The bands have a gap of 2.68 eV, against a gap of 2.78 eV without spin–orbit coupling.", "Within 0.3 eV of their bottom, the conduction bands have minima at Γ (one valley).", "The sums count the calculated bands' states within 1.2 eV of the band edges, with BoltzTraP2's limit on the Fermi function's argument (fd._FD_XMAX) set to 60. For the second set, our script finds the mean squared velocity at each energy in bins of 0.005 meV, on up to eight randomly shifted k-meshes.", "BoltzTraP2 interpolated the bands from 454 k-points that symmetry leaves distinct, and misses further points near the edges by about 1 meV. The crystal's lattice planes lie up to 8.1 Å apart, so each k-point near a band edge was put on a line of 12 across the zone, at right angles to those planes. As a check, the sums were repeated with lines of half as many, and with a Fourier series that is smoother from one line to the next, each time with other random shifts. That changes the given tables of Seebeck coefficients and conductivities by 5% or less, with a coefficient's size taken as at least 86 μV/K and at most 500. Any that it changes by over 5%, or doesn't give, is null, as is an axis's coefficient wherever its conductivity is. So is any mass or power factor that rests on one, or itself changes by over 10%, or whose best doping isn't settled.", "A Seebeck coefficient is also null where the Fermi level would lie over 0.5 eV beyond the gap, which wasn't calculated."]}, "run_times": {"this_property": ["r²SCAN+SOC single point with band energies, 3 runs (20 atoms, 36 k-points): from 30 s (bands at 86 k-points) to 67 s (bands at 48 k-points) on 16 vCPUs, summing to 2.5 min.", "r²SCAN+SOC single point with band energies, 2 runs (20 atoms, 36 k-points, bands at 163 k-points): 1.7 to 2.9 min each on 16 vCPUs (Intel Xeon).", "BoltzTraP2, band interpolation and Boltzmann transport, 3 runs (20 atoms, 22 bands): from 33 s (454 irreducible k-points) to 37 s (307 irreducible k-points) on 4 vCPUs (AMD EPYC), summing to 1.8 min.", "BoltzTraP2, band interpolation and search for valleys (20 atoms, 22 bands, 134 irreducible k-points): 3 s on 4 vCPUs (AMD EPYC).", "Together these used 2.0 vCPU-hours."]}}